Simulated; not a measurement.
{"formula": "RhPd6Pt5", "space_group": "Immm", "property": "plasma frequency and Fermi velocity", "method": {"name": "r²SCAN", "program": "The DFT code and BoltzTraP2 26.3.1", "known_error": "In our tests on 28 metals, its plasma frequencies missed the measured ones by 13% in the median and were mostly too high, most of all in the magnets Fe and FeSn, at 1.7 and 2.6 times the measured."}, "notes": ["The sums over the Fermi surface are at 300 K, without spin–orbit coupling. The plasma frequency is Drude's, unscreened. All electrons are taken to have one mean free path λ, which isn't calculated. Correlations that make electrons heavier are left out.", "These are the figures of the magnetic order that is given, and can change much with that order.", "The remaining notes are on the crystal's structure and ground state.", "The magnetic orders were compared without spin–orbit coupling, which is strong on Rh, and can change which is lowest.", "r²SCAN can give a metal moments that are too large, or that the real one lacks, and can choose the wrong order."], "caution": "Some of these results are doubtful; see the notes after them.", "structure": {"cell": {"a": 3.898, "b": 7.898, "c": 11.705}, "sites": [["Rh", "2a", 0, 0, 0], ["Pd", "4h", 0, 0.2541, 0.5], ["Pd", "8l", 0, 0.2482, 0.1662], ["Pt", "2d", 0.5, 0, 0.5], ["Pt", "4i", 0, 0, 0.3349], ["Pt", "4j", 0.5, 0, 0.1657]], "relaxed_in": "r²SCAN", "starting_structure": "a calculated one from the Alexandria database"}, "values": {"plasma_frequency_eV": 5.68, "rms_fermi_velocity_1e5_m_per_s": 3.6, "resistivity_times_mean_free_path_1e-16_ohm_m2": 6.96, "lowest_plasma_frequency_eV": 5.47, "highest_plasma_frequency_eV": 5.82, "resistivity_times_mean_free_path_along_best_axis_1e-16_ohm_m2": 6.8, "resistivity_times_mean_free_path_along_worst_axis_1e-16_ohm_m2": 7.2, "spin_polarisation_of_current_percent": 15}, "ground_state": {"method": "r²SCAN", "program": "dft", "energy_above_hull_meV_per_atom": 21, "magnetic_order": "ferromagnetic"}, "notes_on_the_results": {"notes": ["The plasma frequency is 5.82 eV along a, 5.73 along c and 5.47 along b, with a root mean square of 5.68.", "The resistivity times λ is 6.80 × 10⁻¹⁶ Ω m² along a, 6.89 along c and 7.20 along b, with a harmonic mean of 6.96.", "The mean plasma frequency is 4.31 eV for the majority spin and 3.70 eV for the minority spin, which add in squares. In these sums the two spins have 0.50 and 0.93 states per eV and atom, with root-mean-square velocities of 4.63 and 2.90 × 10⁵ m/s. With one relaxation time, the current's spin polarisation is 15%, in favour of the majority spin.", "These figures aren't quite converged: between the two densest k-meshes that were used, the lowest, the middle and the highest plasma frequency differ by 0.17, 0.22 and 0.22 eV, and their root mean square by 4%.", "A check of the slopes at some points suggests that the interpolation makes the plasma frequency about 3% too low."]}, "run_times": {"this_property": ["r²SCAN single point with band energies, 57 runs (12 atoms, 540 k-points, spin-polarised): from 32 s (bands at 339 k-points) to 2.8 min (bands at 340 k-points) on 16 vCPUs, summing to 78 min.", "BoltzTraP2, band interpolation and Boltzmann transport, 4 runs (12 atoms): from 14 s (25 bands, 76 irreducible k-points) to 35 s (28 bands, 1,319 irreducible k-points) on 4 vCPUs (AMD EPYC), summing to 95 s.", "BoltzTraP2, band interpolation and Boltzmann transport, 2 runs (12 atoms): 74 s (27 bands, 3,789 irreducible k-points) and 7.8 min (28 bands, 11,197 irreducible k-points) on 32 vCPUs (AMD EPYC).", "Together these used 26 vCPU-hours."]}}